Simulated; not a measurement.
{"material": "amorphous Sn₀.₈Ta₀.₂O₂.₁ on GaN", "family": "amorphous insulators on GaN and silicon carbide", "design": {"channel": "GaN", "host": "Sn", "guest": "Ta", "share": 0.2, "nitrogen": 0}, "what": "one periodic stack of amorphous Sn₀.₈Ta₀.₂O₂.₁ and GaN(0001), with two interfaces", "formula": "Ga120Sn32Ta8H18N120O93", "method": "Quenched from the melt with the learned potential PET-MAD, and partly relaxed in r²SCAN with the channel's inner planes held. The barriers use this stack's line-up, HSE06 edges for the channel, and dielectric-dependent PBE0 edges for the vibrating glass. The channel is two mirrored halves, whose backs are capped with hydrogen and face each other across a gap.", "check_against_measurements": {"summary": "Barriers for holes were compared with 18 photoemission values from three groups, mostly of simple oxides on GaN. A change of insulator within one group's values was 0.63 eV off, against 1.03 eV for predicting no change, but among the metal oxides alone it was hardly better than predicting no change. Barriers for electrons failed the same check (1.6 eV off, no better than no change), and oxynitrides, the interface's own dipole and the other properties are unchecked.", "properties": {"barrier for holes": {"bar": "missed, with an error in a change of 0.63 eV, where 0.5 was allowed and predicting no change gives 1.03", "least_change_taken_as_resolved": "0.65 eV"}}, "failed": {"barrier for electrons": "an error in a change of 1.63 eV, against a bar of 0.50 and 1.60 for predicting no change"}}, "known_limit": "Against 12 measured cases on GaN and SiC, ten of this method's conduction edges were within about 0.8 eV, as often high as low. MgO's was about 3 eV too low, and that of an oxide of Al and Ti 1.5 eV too high. So a change in the barrier for electrons between insulators was no better than predicting none.", "caveats": ["By our own rule, a cell is partly crystallised if its cations' strongest Bragg peak is over half a perfect crystal's. Glassy ones have 0.15 to 0.4 of it, and some lie between.", "The hybrid's gaps of these glasses can miss those of real films by about 2 eV either way. Silica's is 9.9 eV against a measured 8.9 (Afanas'ev and Stesmans, 2000), and MgO's barriers on GaN are 2.3 eV for holes and 0.1 for electrons, against a measured 1.2 and 2.8 (Supardan and colleagues, 2019)."], "quench_ps": 13.8, "partly_crystallised": false, "strongest_bragg_peak_of_the_cations": 0.317, "barriers_ev": {"electrons": -0.853, "holes": 1.502}, "r2scan_gap_at_one_k_point_ev": 1.397, "largest_force_left_ev_angstrom": 0.09, "structure_from_learned_potential": {"lattice_angstrom": [[9.567, 5.524, 0.0], [-9.567, 5.524, 0.0], [0.0, 0.0, 48.395]], "sites_fractional": [["Ga", 0.9987, 0.5023, 0.58], ["Ga", 0.1638, 0.8349, 0.5794], ["Ga", 0.9968, 0.9982, 0.5798], ["Ga", 0.1626, 0.3356, 0.5809], ["Ga", 0.3313, 0.6676, 0.5789], ["Ga", 0.3342, 0.1685, 0.5812], ["Ga", 0.4958, 0.4993, 0.5794], ["Ga", 0.6644, 0.8346, 0.5793], ["Ga", 0.4954, 0.999, 0.58], ["Ga", 0.664, 0.3361, 0.5815], ["Ga", 0.8331, 0.6683, 0.5825], ["Ga", 0.8327, 0.1702, 0.578], ["N", 0.167, 0.6706, 0.5664], ["N", 0.3313, 0.0028, 0.5665], ["N", 0.1661, 0.1684, 0.5684], ["N", 0.3292, 0.4993, 0.5663], ["N", 0.4985, 0.8346, 0.566], ["N", 0.4968, 0.3333, 0.5665], ["N", 0.6644, 0.6668, 0.5676], ["N", 0.8316, 0.0009, 0.5661], ["N", 0.6625, 0.1672, 0.5673], ["N", 0.8306, 0.5018, 0.5672], ["N", 0.9967, 0.833, 0.5662], ["N", 0.9997, 0.3354, 0.5656], ["Ga", 0.1666, 0.6672, 0.5263], ["Ga", 0.333, 0.0006, 0.5264], ["Ga", 0.1671, 0.1671, 0.5271], ["Ga", 0.3327, 0.4996, 0.5262], ["Ga", 0.4999, 0.8337, 0.5261], ["Ga", 0.4997, 0.3329, 0.5265], ["Ga", 0.667, 0.6666, 0.5269], ["Ga", 0.8333, 1.0, 0.5261], ["Ga", 0.6657, 0.167, 0.5266], ["Ga", 0.8328, 0.5005, 0.527], ["Ga", 0.9991, 0.8327, 0.5264], ["Ga", 0.0006, 0.3341, 0.526], ["N", 0.0, 0.5, 0.5129], ["N", 0.1667, 0.8333, 0.5129], ["N", 0.0, 0.0, 0.5129], ["N", 0.1667, 0.3333, 0.5129], ["N", 0.3333, 0.6667, 0.5129], ["N", 0.3333, 0.1667, 0.5129], ["N", 0.5, 0.5, 0.5129], ["N", 0.6667, 0.8333, 0.5129], ["N", 0.5, 0.0, 0.5129], ["N", 0.6667, 0.3333, 0.5129], ["N", 0.8333, 0.6667, 0.5129], ["N", 0.8333, 0.1667, 0.5129], ["Ga", 0.0, 0.5, 0.4724], ["Ga", 0.1667, 0.8333, 0.4724], ["Ga", 0.0, 0.0, 0.4724], ["Ga", 0.1667, 0.3333, 0.4724], ["Ga", 0.3333, 0.6667, 0.4724], ["Ga", 0.3333, 0.1667, 0.4724], ["Ga", 0.5, 0.5, 0.4724], ["Ga", 0.6667, 0.8333, 0.4724], ["Ga", 0.5, 0.0, 0.4724], ["Ga", 0.6667, 0.3333, 0.4724], ["Ga", 0.8333, 0.6667, 0.4724], ["Ga", 0.8333, 0.1667, 0.4724], ["N", 0.1667, 0.6667, 0.4592], ["N", 0.3333, 1.0, 0.4592], ["N", 0.1667, 0.1667, 0.4592], ["N", 0.3333, 0.5, 0.4592], ["N", 0.5, 0.8333, 0.4592], ["N", 0.5, 0.3333, 0.4592], ["N", 0.6667, 0.6667, 0.4592], ["N", 0.8333, 1.0, 0.4592], ["N", 0.6667, 0.1667, 0.4592], ["N", 0.8333, 0.5, 0.4592], ["N", 0.0, 0.8333, 0.4592], ["N", 1.0, 0.3333, 0.4592], ["Ga", 0.1667, 0.6667, 0.4188], ["Ga", 0.3333, 1.0, 0.4188], ["Ga", 0.1667, 0.1667, 0.4188], ["Ga", 0.3333, 0.5, 0.4188], ["Ga", 0.5, 0.8333, 0.4188], ["Ga", 0.5, 0.3333, 0.4188], ["Ga", 0.6667, 0.6667, 0.4188], ["Ga", 0.8333, 1.0, 0.4188], ["Ga", 0.6667, 0.1667, 0.4188], ["Ga", 0.8333, 0.5, 0.4188], ["Ga", 0.0, 0.8333, 0.4188], ["Ga", 1.0, 0.3333, 0.4188], ["N", 0.0, 0.5, 0.4055], ["N", 0.1667, 0.8333, 0.4055], ["N", 0.0, 0.0, 0.4055], ["N", 0.1667, 0.3333, 0.4055], ["N", 0.3333, 0.6667, 0.4055], ["N", 0.3333, 0.1667, 0.4055], ["N", 0.5, 0.5, 0.4055], ["N", 0.6667, 0.8333, 0.4055], ["N", 0.5, 0.0, 0.4055], ["N", 0.6667, 0.3333, 0.4055], ["N", 0.8333, 0.6667, 0.4055], ["N", 0.8333, 0.1667, 0.4055], ["Ga", 0.0, 0.5, 0.3651], ["Ga", 0.1667, 0.8333, 0.3651], ["Ga", 0.0, 0.0, 0.3651], ["Ga", 0.1667, 0.3333, 0.3651], ["Ga", 0.3333, 0.6667, 0.3651], ["Ga", 0.3333, 0.1667, 0.3651], ["Ga", 0.5, 0.5, 0.3651], ["Ga", 0.6667, 0.8333, 0.3651], ["Ga", 0.5, 0.0, 0.3651], ["Ga", 0.6667, 0.3333, 0.3651], ["Ga", 0.8333, 0.6667, 0.3651], ["Ga", 0.8333, 0.1667, 0.3651], ["N", 0.1667, 0.6667, 0.3519], ["N", 0.3333, 1.0, 0.3519], ["N", 0.1667, 0.1667, 0.3519], ["N", 0.3333, 0.5, 0.3519], ["N", 0.5, 0.8333, 0.3519], ["N", 0.5, 0.3333, 0.3519], ["N", 0.6667, 0.6667, 0.3519], ["N", 0.8333, 1.0, 0.3519], ["N", 0.6667, 0.1667, 0.3519], ["N", 0.8333, 0.5, 0.3519], ["N", 0.0, 0.8333, 0.3519], ["N", 1.0, 0.3333, 0.3519], ["H", 0.3333, 1.0, 0.3308], ["H", 0.1667, 0.1667, 0.3308], ["H", 0.3333, 0.5, 0.3308], ["H", 0.5, 0.8333, 0.3308], ["H", 0.6667, 0.6667, 0.3308], ["H", 0.6667, 0.1667, 0.3308], ["H", 0.8333, 0.5, 0.3308], ["H", 0.0, 0.8333, 0.3308], ["H", 1.0, 0.3333, 0.3308], ["Ga", 0.0005, 0.5013, 0.0005], ["Ga", 0.1626, 0.8325, 0.9982], ["Ga", 0.9972, 0.9981, 0.9996], ["Ga", 0.165, 0.332, 0.0002], ["Ga", 0.3306, 0.6715, 0.9987], ["Ga", 0.3316, 0.1669, 0.0012], ["Ga", 0.4987, 0.5016, 0.9995], ["Ga", 0.6636, 0.8344, 0.0003], ["Ga", 0.4982, 0.001, 0.9995], ["Ga", 0.6645, 0.3355, 0.0012], ["Ga", 0.8279, 0.6691, 0.9969], ["Ga", 0.8331, 0.1688, 0.9999], ["N", 0.1638, 0.6687, 0.0133], ["N", 0.3312, 0.9994, 0.0127], ["N", 0.1645, 0.1663, 0.0137], ["N", 0.3308, 0.5021, 0.0119], ["N", 0.4976, 0.8356, 0.0136], ["N", 0.4973, 0.3352, 0.0139], ["N", 0.6632, 0.667, 0.0133], ["N", 0.8313, 0.0017, 0.0129], ["N", 0.6655, 0.1676, 0.0132], ["N", 0.8332, 0.5033, 0.0121], ["N", 0.9957, 0.8309, 0.0127], ["N", 0.9996, 0.3336, 0.0137], ["Ga", 0.1668, 0.6676, 0.0532], ["Ga", 0.333, 0.9993, 0.0531], ["Ga", 0.166, 0.1663, 0.0536], ["Ga", 0.3333, 0.5008, 0.0528], ["Ga", 0.4997, 0.8336, 0.0534], ["Ga", 0.4996, 0.3339, 0.0538], ["Ga", 0.6669, 0.6667, 0.0532], ["Ga", 0.8332, 0.0002, 0.0532], ["Ga", 0.6665, 0.1663, 0.0534], ["Ga", 0.8338, 0.5015, 0.0529], ["Ga", 0.9993, 0.8324, 0.0527], ["Ga", 1.0, 0.3332, 0.0537], ["N", 0.0, 0.5, 0.0669], ["N", 0.1667, 0.8333, 0.0669], ["N", 0.0, 0.0, 0.0669], ["N", 0.1667, 0.3333, 0.0669], ["N", 0.3333, 0.6667, 0.0669], ["N", 0.3333, 0.1667, 0.0669], ["N", 0.5, 0.5, 0.0669], ["N", 0.6667, 0.8333, 0.0669], ["N", 0.5, 0.0, 0.0669], ["N", 0.6667, 0.3333, 0.0669], ["N", 0.8333, 0.6667, 0.0669], ["N", 0.8333, 0.1667, 0.0669], ["Ga", 0.0, 0.5, 0.1073], ["Ga", 0.1667, 0.8333, 0.1073], ["Ga", 0.0, 0.0, 0.1073], ["Ga", 0.1667, 0.3333, 0.1073], ["Ga", 0.3333, 0.6667, 0.1073], ["Ga", 0.3333, 0.1667, 0.1073], ["Ga", 0.5, 0.5, 0.1073], ["Ga", 0.6667, 0.8333, 0.1073], ["Ga", 0.5, 0.0, 0.1073], ["Ga", 0.6667, 0.3333, 0.1073], ["Ga", 0.8333, 0.6667, 0.1073], ["Ga", 0.8333, 0.1667, 0.1073], ["N", 0.1667, 0.6667, 0.1206], ["N", 0.3333, 1.0, 0.1206], ["N", 0.1667, 0.1667, 0.1206], ["N", 0.3333, 0.5, 0.1206], ["N", 0.5, 0.8333, 0.1206], ["N", 0.5, 0.3333, 0.1206], ["N", 0.6667, 0.6667, 0.1206], ["N", 0.8333, 1.0, 0.1206], ["N", 0.6667, 0.1667, 0.1206], ["N", 0.8333, 0.5, 0.1206], ["N", 0.0, 0.8333, 0.1206], ["N", 1.0, 0.3333, 0.1206], ["Ga", 0.1667, 0.6667, 0.161], ["Ga", 0.3333, 1.0, 0.161], ["Ga", 0.1667, 0.1667, 0.161], ["Ga", 0.3333, 0.5, 0.161], ["Ga", 0.5, 0.8333, 0.161], ["Ga", 0.5, 0.3333, 0.161], ["Ga", 0.6667, 0.6667, 0.161], ["Ga", 0.8333, 1.0, 0.161], ["Ga", 0.6667, 0.1667, 0.161], ["Ga", 0.8333, 0.5, 0.161], ["Ga", 0.0, 0.8333, 0.161], ["Ga", 1.0, 0.3333, 0.161], ["N", 0.0, 0.5, 0.1742], ["N", 0.1667, 0.8333, 0.1742], ["N", 0.0, 0.0, 0.1742], ["N", 0.1667, 0.3333, 0.1742], ["N", 0.3333, 0.6667, 0.1742], ["N", 0.3333, 0.1667, 0.1742], ["N", 0.5, 0.5, 0.1742], ["N", 0.6667, 0.8333, 0.1742], ["N", 0.5, 0.0, 0.1742], ["N", 0.6667, 0.3333, 0.1742], ["N", 0.8333, 0.6667, 0.1742], ["N", 0.8333, 0.1667, 0.1742], ["Ga", 0.0, 0.5, 0.2147], ["Ga", 0.1667, 0.8333, 0.2147], ["Ga", 0.0, 0.0, 0.2147], ["Ga", 0.1667, 0.3333, 0.2147], ["Ga", 0.3333, 0.6667, 0.2147], ["Ga", 0.3333, 0.1667, 0.2147], ["Ga", 0.5, 0.5, 0.2147], ["Ga", 0.6667, 0.8333, 0.2147], ["Ga", 0.5, 0.0, 0.2147], ["Ga", 0.6667, 0.3333, 0.2147], ["Ga", 0.8333, 0.6667, 0.2147], ["Ga", 0.8333, 0.1667, 0.2147], ["N", 0.1667, 0.6667, 0.2279], ["N", 0.3333, 1.0, 0.2279], ["N", 0.1667, 0.1667, 0.2279], ["N", 0.3333, 0.5, 0.2279], ["N", 0.5, 0.8333, 0.2279], ["N", 0.5, 0.3333, 0.2279], ["N", 0.6667, 0.6667, 0.2279], ["N", 0.8333, 1.0, 0.2279], ["N", 0.6667, 0.1667, 0.2279], ["N", 0.8333, 0.5, 0.2279], ["N", 0.0, 0.8333, 0.2279], ["N", 1.0, 0.3333, 0.2279], ["H", 0.3333, 1.0, 0.249], ["H", 0.1667, 0.1667, 0.249], ["H", 0.3333, 0.5, 0.249], ["H", 0.5, 0.8333, 0.249], ["H", 0.6667, 0.6667, 0.249], ["H", 0.6667, 0.1667, 0.249], ["H", 0.8333, 0.5, 0.249], ["H", 0.0, 0.8333, 0.249], ["H", 1.0, 0.3333, 0.249], ["Sn", 0.5163, 0.3507, 0.6419], ["Ta", 0.9469, 0.1541, 0.8444], ["Sn", 0.7884, 0.4066, 0.7905], ["O", 0.827, 0.5861, 0.8071], ["O", 0.2526, 0.3208, 0.7723], ["O", 0.6493, 0.989, 0.6624], ["O", 0.2864, 0.9919, 0.775], ["O", 0.7649, 0.2821, 0.7549], ["O", 0.5897, 0.9518, 0.7706], ["O", 0.637, 0.3183, 0.9636], ["O", 0.8398, 0.2024, 0.9616], ["O", 0.0627, 0.2278, 0.7199], ["O", 0.4779, 0.8944, 0.7118], ["Sn", 0.4798, 0.8266, 0.9394], ["Sn", 0.4384, 0.7155, 0.8214], ["Sn", 0.2474, 0.1428, 0.8748], ["Sn", 0.2867, 0.8116, 0.8634], ["O", 0.9952, 0.163, 0.9187], ["O", 0.3616, 0.6643, 0.6166], ["O", 0.9359, 0.1924, 0.7647], ["Ta", 0.6068, 0.4022, 0.877], ["O", 0.4662, 0.1168, 0.7282], ["Sn", 0.8212, 0.4828, 0.6859], ["O", 0.6555, 0.0092, 0.9199], ["Sn", 0.6607, 0.6766, 0.9374], ["O", 0.5042, 0.4966, 0.9609], ["O", 0.6026, 0.3697, 0.7758], ["O", 0.6531, 0.3399, 0.6187], ["Sn", 0.2172, 0.4907, 0.8668], ["O", 0.1479, 0.9948, 0.9094], ["O", 0.4722, 0.6614, 0.6647], ["O", 0.3011, 0.2641, 0.9129], ["O", 0.9934, 0.5068, 0.7771], ["O", 0.1961, 0.828, 0.7092], ["Sn", 0.4905, 0.8282, 0.6416], ["Sn", 0.9879, 0.3551, 0.6408], ["Ta", 0.3173, 0.9953, 0.6433], ["O", 0.9737, 0.9842, 0.6177], ["O", 0.1657, 0.8635, 0.9614], ["O", 0.6875, 0.7288, 0.7082], ["O", 0.4634, 0.4721, 0.8016], ["Sn", 0.6699, 0.1858, 0.9392], ["O", 0.6157, 0.5208, 0.8498], ["O", 0.643, 0.8237, 0.9627], ["O", 0.4152, 0.6069, 0.7271], ["O", 0.7753, 0.5353, 0.7244], ["Sn", 0.9542, 0.4781, 0.8872], ["O", 0.2239, 0.9577, 0.8537], ["O", 0.5157, 0.7001, 0.9168], ["O", 0.1669, 0.5098, 0.6647], ["O", 0.0264, 0.4871, 0.9629], ["Sn", 0.7554, 0.1062, 0.7859], ["Ta", 0.2815, 0.9731, 0.7364], ["O", 0.1582, 0.8625, 0.6169], ["O", 0.0503, 0.009, 0.7899], ["O", 0.3161, 0.822, 0.6599], ["O", 0.4514, 0.962, 0.6174], ["O", 0.384, 0.6884, 0.865], ["O", 0.6323, 0.7604, 0.8237], ["O", 0.1173, 0.6114, 0.8626], ["O", 0.7993, 0.0431, 0.872], ["O", 0.5163, 0.009, 0.9608], ["Ta", 0.8186, 0.0085, 0.9079], ["O", 0.9637, 0.1755, 0.6635], ["O", 0.1916, 0.0727, 0.7311], ["O", 0.8527, 0.1808, 0.6159], ["O", 0.7725, 0.4061, 0.869], ["O", 0.6841, 0.2895, 0.7034], ["O", 0.3265, 0.1844, 0.963], ["Ta", 0.0215, 0.3541, 0.9397], ["Ta", 0.0927, 0.7, 0.7747], ["O", 0.7861, 0.1168, 0.7109], ["O", 0.4157, 0.6636, 0.7792], ["O", 0.2751, 0.3465, 0.8586], ["Sn", 0.441, 0.504, 0.7604], ["O", 0.0205, 0.5104, 0.6164], ["O", 0.9928, 0.003, 0.9624], ["O", 0.4654, 0.4707, 0.6172], ["O", 0.4515, 0.2356, 0.8669], ["O", 0.4813, 0.4122, 0.7272], ["O", 0.8215, 0.0406, 0.8175], ["O", 0.6622, 0.6536, 0.7678], ["O", 0.2639, 0.7673, 0.7552], ["O", 0.0002, 0.3357, 0.8626], ["O", 0.6473, 0.4871, 0.6715], ["O", 0.309, 0.8395, 0.9054], ["O", 0.9732, 0.6423, 0.9086], ["Sn", 0.149, 0.1313, 0.9397], ["O", 0.8066, 0.8396, 0.912], ["O", 0.1277, 0.4658, 0.9082], ["Sn", 0.1302, 0.8117, 0.9233], ["O", 0.1132, 0.776, 0.8095], ["O", 0.3825, 0.3887, 0.668], ["Sn", 0.1559, 0.6706, 0.6839], ["Sn", 0.4615, 0.7943, 0.7464], ["O", 0.9926, 0.7599, 0.754], ["Sn", 0.8294, 0.0162, 0.6384], ["O", 0.8556, 0.3198, 0.9168], ["Sn", 0.9836, 0.8278, 0.6426], ["Sn", 0.5972, 0.0821, 0.694], ["Sn", 0.6048, 0.3275, 0.7367], ["Sn", 0.4836, 0.3312, 0.9387], ["O", 0.0772, 0.2591, 0.8151], ["O", 0.911, 0.9464, 0.7336], ["O", 0.3881, 0.8622, 0.827], ["O", 0.8737, 0.9049, 0.668], ["Sn", 0.9232, 0.0516, 0.6982], ["O", 0.3552, 0.1635, 0.6208], ["O", 0.32, 0.7011, 0.9622], ["O", 0.8056, 0.6678, 0.9598], ["O", 0.2916, 0.1838, 0.8229], ["O", 0.7598, 0.2462, 0.8122], ["O", 0.558, 0.2353, 0.9138], ["Ta", 0.271, 0.3401, 0.8152], ["Sn", 0.9254, 0.3024, 0.73], ["Sn", 0.0808, 0.1284, 0.757], ["O", 0.4681, 0.1167, 0.6673], ["O", 0.6064, 0.4958, 0.911], ["Sn", 0.6652, 0.6117, 0.8114], ["O", 0.662, 0.8628, 0.6175], ["O", 0.1602, 0.9664, 0.6631], ["Sn", 0.5244, 0.5568, 0.6942], ["O", 0.0534, 0.081, 0.8592], ["O", 0.8347, 0.6846, 0.6199], ["O", 0.158, 0.3495, 0.6198], ["O", 0.1439, 0.3087, 0.9611], ["O", 0.9802, 0.6693, 0.6704], ["Sn", 0.1916, 0.9844, 0.8112], ["O", 0.2693, 0.5182, 0.8242], ["Sn", 0.8093, 0.7287, 0.7378], ["O", 0.8366, 0.3475, 0.6624], ["O", 0.9977, 0.4911, 0.7104], ["Sn", 0.3227, 0.4973, 0.6416]]}, "structure_after_r2scan": {"lattice_angstrom": [[9.567, 5.524, 0.0], [-9.567, 5.524, 0.0], [0.0, 0.0, 48.395]], "sites_fractional": [["Ga", 0.0007, 0.5005, 0.5803], ["Ga", 0.1668, 0.8336, 0.5794], ["Ga", 0.9997, 0.9969, 0.5793], ["Ga", 0.1657, 0.3343, 0.5806], ["Ga", 0.3341, 0.6657, 0.579], ["Ga", 0.3371, 0.167, 0.5813], ["Ga", 0.4987, 0.4979, 0.5793], ["Ga", 0.667, 0.8335, 0.5788], ["Ga", 0.4979, 0.9975, 0.5798], ["Ga", 0.6675, 0.3349, 0.5814], ["Ga", 0.8358, 0.667, 0.5821], ["Ga", 0.8353, 0.1686, 0.578], ["N", 0.1692, 0.6686, 0.5668], ["N", 0.334, 0.0017, 0.5667], ["N", 0.1692, 0.1673, 0.5685], ["N", 0.3322, 0.4981, 0.5664], ["N", 0.5005, 0.8332, 0.5661], ["N", 0.4997, 0.332, 0.5667], ["N", 0.667, 0.6657, 0.5677], ["N", 0.8342, 0.9997, 0.5661], ["N", 0.6652, 0.1659, 0.5675], ["N", 0.8333, 0.5005, 0.5672], ["N", 0.9999, 0.8318, 0.5662], ["N", 0.0022, 0.3342, 0.5659], ["Ga", 0.1668, 0.6669, 0.5263], ["Ga", 0.3333, 0.0005, 0.5263], ["Ga", 0.1676, 0.1671, 0.5269], ["Ga", 0.333, 0.4995, 0.5261], ["Ga", 0.5, 0.8335, 0.526], ["Ga", 0.5, 0.3327, 0.5265], ["Ga", 0.6674, 0.6664, 0.5267], ["Ga", 0.8336, 1.0, 0.5259], ["Ga", 0.6661, 0.1669, 0.5266], ["Ga", 0.8332, 0.5003, 0.5269], ["Ga", 0.9995, 0.8324, 0.5262], ["Ga", 0.0009, 0.3341, 0.526], ["N", 0.0, 0.5, 0.5129], ["N", 0.1667, 0.8333, 0.5129], ["N", 0.0, 0.0, 0.5129], ["N", 0.1667, 0.3333, 0.5129], ["N", 0.3333, 0.6667, 0.5129], ["N", 0.3333, 0.1667, 0.5129], ["N", 0.5, 0.5, 0.5129], ["N", 0.6667, 0.8333, 0.5129], ["N", 0.5, 0.0, 0.5129], ["N", 0.6667, 0.3333, 0.5129], ["N", 0.8333, 0.6667, 0.5129], ["N", 0.8333, 0.1667, 0.5129], ["Ga", 0.0, 0.5, 0.4724], ["Ga", 0.1667, 0.8333, 0.4724], ["Ga", 0.0, 0.0, 0.4724], ["Ga", 0.1667, 0.3333, 0.4724], ["Ga", 0.3333, 0.6667, 0.4724], ["Ga", 0.3333, 0.1667, 0.4724], ["Ga", 0.5, 0.5, 0.4724], ["Ga", 0.6667, 0.8333, 0.4724], ["Ga", 0.5, 0.0, 0.4724], ["Ga", 0.6667, 0.3333, 0.4724], ["Ga", 0.8333, 0.6667, 0.4724], ["Ga", 0.8333, 0.1667, 0.4724], ["N", 0.1667, 0.6667, 0.4592], ["N", 0.3333, 1.0, 0.4592], ["N", 0.1667, 0.1667, 0.4592], ["N", 0.3333, 0.5, 0.4592], ["N", 0.5, 0.8333, 0.4592], ["N", 0.5, 0.3333, 0.4592], ["N", 0.6667, 0.6667, 0.4592], ["N", 0.8333, 1.0, 0.4592], ["N", 0.6667, 0.1667, 0.4592], ["N", 0.8333, 0.5, 0.4592], ["N", 0.0, 0.8333, 0.4592], ["N", 1.0, 0.3333, 0.4592], ["Ga", 0.1667, 0.6667, 0.4188], ["Ga", 0.3333, 1.0, 0.4188], ["Ga", 0.1667, 0.1667, 0.4188], ["Ga", 0.3333, 0.5, 0.4188], ["Ga", 0.5, 0.8333, 0.4188], ["Ga", 0.5, 0.3333, 0.4188], ["Ga", 0.6667, 0.6667, 0.4188], ["Ga", 0.8333, 1.0, 0.4188], ["Ga", 0.6667, 0.1667, 0.4188], ["Ga", 0.8333, 0.5, 0.4188], ["Ga", 0.0, 0.8333, 0.4188], ["Ga", 1.0, 0.3333, 0.4188], ["N", 0.0, 0.5, 0.4055], ["N", 0.1667, 0.8333, 0.4055], ["N", 0.0, 0.0, 0.4055], ["N", 0.1667, 0.3333, 0.4055], ["N", 0.3333, 0.6667, 0.4055], ["N", 0.3333, 0.1667, 0.4055], ["N", 0.5, 0.5, 0.4055], ["N", 0.6667, 0.8333, 0.4055], ["N", 0.5, 0.0, 0.4055], ["N", 0.6667, 0.3333, 0.4055], ["N", 0.8333, 0.6667, 0.4055], ["N", 0.8333, 0.1667, 0.4055], ["Ga", 0.0, 0.5, 0.3651], ["Ga", 0.1667, 0.8333, 0.3651], ["Ga", 0.0, 0.0, 0.3651], ["Ga", 0.1667, 0.3333, 0.3651], ["Ga", 0.3333, 0.6667, 0.3651], ["Ga", 0.3333, 0.1667, 0.3651], ["Ga", 0.5, 0.5, 0.3651], ["Ga", 0.6667, 0.8333, 0.3651], ["Ga", 0.5, 0.0, 0.3651], ["Ga", 0.6667, 0.3333, 0.3651], ["Ga", 0.8333, 0.6667, 0.3651], ["Ga", 0.8333, 0.1667, 0.3651], ["N", 0.1667, 0.6667, 0.3519], ["N", 0.3333, 1.0, 0.3519], ["N", 0.1667, 0.1667, 0.3519], ["N", 0.3333, 0.5, 0.3519], ["N", 0.5, 0.8333, 0.3519], ["N", 0.5, 0.3333, 0.3519], ["N", 0.6667, 0.6667, 0.3519], ["N", 0.8333, 1.0, 0.3519], ["N", 0.6667, 0.1667, 0.3519], ["N", 0.8333, 0.5, 0.3519], ["N", 0.0, 0.8333, 0.3519], ["N", 1.0, 0.3333, 0.3519], ["H", 0.3333, 1.0, 0.3308], ["H", 0.1667, 0.1667, 0.3308], ["H", 0.3333, 0.5, 0.3308], ["H", 0.5, 0.8333, 0.3308], ["H", 0.6667, 0.6667, 0.3308], ["H", 0.6667, 0.1667, 0.3308], ["H", 0.8333, 0.5, 0.3308], ["H", 0.0, 0.8333, 0.3308], ["H", 1.0, 0.3333, 0.3308], ["Ga", 0.0028, 0.5004, 0.0005], ["Ga", 0.1644, 0.8324, 0.9984], ["Ga", 0.9987, 0.9971, 0.9998], ["Ga", 0.1674, 0.3309, 0.0006], ["Ga", 0.3324, 0.6715, 0.9985], ["Ga", 0.3339, 0.1662, 0.0015], ["Ga", 0.5006, 0.5007, 0.9995], ["Ga", 0.6651, 0.8329, 0.0005], ["Ga", 0.5006, 0.0004, 0.9994], ["Ga", 0.6665, 0.3345, 0.0013], ["Ga", 0.83, 0.6679, 0.9969], ["Ga", 0.8353, 0.1681, 0.0002], ["N", 0.1658, 0.6683, 0.013], ["N", 0.3336, 0.9988, 0.0126], ["N", 0.1666, 0.1653, 0.0137], ["N", 0.333, 0.502, 0.0117], ["N", 0.4994, 0.835, 0.0134], ["N", 0.4997, 0.3347, 0.0137], ["N", 0.6653, 0.666, 0.0132], ["N", 0.8329, 0.0007, 0.0129], ["N", 0.6677, 0.167, 0.0131], ["N", 0.8353, 0.5023, 0.0119], ["N", 0.9974, 0.83, 0.0126], ["N", 0.0019, 0.3329, 0.0137], ["Ga", 0.1669, 0.6675, 0.0533], ["Ga", 0.3332, 0.9991, 0.0532], ["Ga", 0.1662, 0.1662, 0.0538], ["Ga", 0.3337, 0.5009, 0.0529], ["Ga", 0.4998, 0.8336, 0.0534], ["Ga", 0.4999, 0.3339, 0.0539], ["Ga", 0.6671, 0.6666, 0.0533], ["Ga", 0.8333, 0.0001, 0.0534], ["Ga", 0.6666, 0.1662, 0.0535], ["Ga", 0.8341, 0.5015, 0.0529], ["Ga", 0.9994, 0.8322, 0.0529], ["Ga", 0.0002, 0.3332, 0.0538], ["N", 0.0, 0.5, 0.0669], ["N", 0.1667, 0.8333, 0.0669], ["N", 0.0, 0.0, 0.0669], ["N", 0.1667, 0.3333, 0.0669], ["N", 0.3333, 0.6667, 0.0669], ["N", 0.3333, 0.1667, 0.0669], ["N", 0.5, 0.5, 0.0669], ["N", 0.6667, 0.8333, 0.0669], ["N", 0.5, 0.0, 0.0669], ["N", 0.6667, 0.3333, 0.0669], ["N", 0.8333, 0.6667, 0.0669], ["N", 0.8333, 0.1667, 0.0669], ["Ga", 0.0, 0.5, 0.1073], ["Ga", 0.1667, 0.8333, 0.1073], ["Ga", 0.0, 0.0, 0.1073], ["Ga", 0.1667, 0.3333, 0.1073], ["Ga", 0.3333, 0.6667, 0.1073], ["Ga", 0.3333, 0.1667, 0.1073], ["Ga", 0.5, 0.5, 0.1073], ["Ga", 0.6667, 0.8333, 0.1073], ["Ga", 0.5, 0.0, 0.1073], ["Ga", 0.6667, 0.3333, 0.1073], ["Ga", 0.8333, 0.6667, 0.1073], ["Ga", 0.8333, 0.1667, 0.1073], ["N", 0.1667, 0.6667, 0.1206], ["N", 0.3333, 1.0, 0.1206], ["N", 0.1667, 0.1667, 0.1206], ["N", 0.3333, 0.5, 0.1206], ["N", 0.5, 0.8333, 0.1206], ["N", 0.5, 0.3333, 0.1206], ["N", 0.6667, 0.6667, 0.1206], ["N", 0.8333, 1.0, 0.1206], ["N", 0.6667, 0.1667, 0.1206], ["N", 0.8333, 0.5, 0.1206], ["N", 0.0, 0.8333, 0.1206], ["N", 1.0, 0.3333, 0.1206], ["Ga", 0.1667, 0.6667, 0.161], ["Ga", 0.3333, 1.0, 0.161], ["Ga", 0.1667, 0.1667, 0.161], ["Ga", 0.3333, 0.5, 0.161], ["Ga", 0.5, 0.8333, 0.161], ["Ga", 0.5, 0.3333, 0.161], ["Ga", 0.6667, 0.6667, 0.161], ["Ga", 0.8333, 1.0, 0.161], ["Ga", 0.6667, 0.1667, 0.161], ["Ga", 0.8333, 0.5, 0.161], ["Ga", 0.0, 0.8333, 0.161], ["Ga", 1.0, 0.3333, 0.161], ["N", 0.0, 0.5, 0.1742], ["N", 0.1667, 0.8333, 0.1742], ["N", 0.0, 0.0, 0.1742], ["N", 0.1667, 0.3333, 0.1742], ["N", 0.3333, 0.6667, 0.1742], ["N", 0.3333, 0.1667, 0.1742], ["N", 0.5, 0.5, 0.1742], ["N", 0.6667, 0.8333, 0.1742], ["N", 0.5, 0.0, 0.1742], ["N", 0.6667, 0.3333, 0.1742], ["N", 0.8333, 0.6667, 0.1742], ["N", 0.8333, 0.1667, 0.1742], ["Ga", 0.0, 0.5, 0.2147], ["Ga", 0.1667, 0.8333, 0.2147], ["Ga", 0.0, 0.0, 0.2147], ["Ga", 0.1667, 0.3333, 0.2147], ["Ga", 0.3333, 0.6667, 0.2147], ["Ga", 0.3333, 0.1667, 0.2147], ["Ga", 0.5, 0.5, 0.2147], ["Ga", 0.6667, 0.8333, 0.2147], ["Ga", 0.5, 0.0, 0.2147], ["Ga", 0.6667, 0.3333, 0.2147], ["Ga", 0.8333, 0.6667, 0.2147], ["Ga", 0.8333, 0.1667, 0.2147], ["N", 0.1667, 0.6667, 0.2279], ["N", 0.3333, 1.0, 0.2279], ["N", 0.1667, 0.1667, 0.2279], ["N", 0.3333, 0.5, 0.2279], ["N", 0.5, 0.8333, 0.2279], ["N", 0.5, 0.3333, 0.2279], ["N", 0.6667, 0.6667, 0.2279], ["N", 0.8333, 1.0, 0.2279], ["N", 0.6667, 0.1667, 0.2279], ["N", 0.8333, 0.5, 0.2279], ["N", 0.0, 0.8333, 0.2279], ["N", 1.0, 0.3333, 0.2279], ["H", 0.3333, 1.0, 0.249], ["H", 0.1667, 0.1667, 0.249], ["H", 0.3333, 0.5, 0.249], ["H", 0.5, 0.8333, 0.249], ["H", 0.6667, 0.6667, 0.249], ["H", 0.6667, 0.1667, 0.249], ["H", 0.8333, 0.5, 0.249], ["H", 0.0, 0.8333, 0.249], ["H", 1.0, 0.3333, 0.249], ["Sn", 0.5233, 0.3487, 0.6419], ["Ta", 0.9627, 0.1488, 0.8437], ["Sn", 0.8279, 0.4134, 0.7919], ["O", 0.8484, 0.5824, 0.8103], ["O", 0.2678, 0.3223, 0.7712], ["O", 0.6573, 0.9833, 0.6626], ["O", 0.2791, 0.953, 0.7751], ["O", 0.7971, 0.292, 0.755], ["O", 0.623, 0.9515, 0.7684], ["O", 0.6428, 0.315, 0.9634], ["O", 0.8462, 0.1994, 0.9615], ["O", 0.0835, 0.2247, 0.7182], ["O", 0.4823, 0.9142, 0.7145], ["Sn", 0.4869, 0.8247, 0.9392], ["Sn", 0.4581, 0.7094, 0.8223], ["Sn", 0.2596, 0.1361, 0.8761], ["Sn", 0.2988, 0.8053, 0.8629], ["O", 0.0049, 0.1582, 0.9186], ["O", 0.3674, 0.6606, 0.6167], ["O", 0.9588, 0.1888, 0.7633], ["Ta", 0.6165, 0.3928, 0.8774], ["O", 0.4881, 0.1291, 0.7352], ["Sn", 0.8311, 0.4765, 0.6855], ["O", 0.6618, 0.0073, 0.9191], ["Sn", 0.6649, 0.6728, 0.9372], ["O", 0.5095, 0.4934, 0.9607], ["O", 0.6409, 0.3785, 0.7785], ["O", 0.6596, 0.3369, 0.6189], ["Sn", 0.2311, 0.4844, 0.8669], ["O", 0.156, 0.9891, 0.9095], ["O", 0.4822, 0.6597, 0.6651], ["O", 0.3082, 0.2585, 0.913], ["O", 0.0304, 0.5201, 0.7794], ["O", 0.2023, 0.8237, 0.7091], ["Sn", 0.497, 0.8241, 0.6414], ["Sn", 0.9955, 0.349, 0.6406], ["Ta", 0.3256, 0.9929, 0.6438], ["O", 0.9788, 0.9777, 0.6173], ["O", 0.1693, 0.8626, 0.9612], ["O", 0.7021, 0.7267, 0.7087], ["O", 0.4775, 0.465, 0.8004], ["Sn", 0.6777, 0.1834, 0.9391], ["O", 0.6225, 0.5069, 0.8495], ["O", 0.646, 0.8194, 0.9627], ["O", 0.4317, 0.6095, 0.7265], ["O", 0.7932, 0.5355, 0.7239], ["Sn", 0.967, 0.4717, 0.8867], ["O", 0.2406, 0.9555, 0.8542], ["O", 0.5182, 0.6938, 0.9168], ["O", 0.1751, 0.5062, 0.6646], ["O", 0.0315, 0.4837, 0.9628], ["Sn", 0.7827, 0.1053, 0.7854], ["Ta", 0.31, 0.9688, 0.736], ["O", 0.166, 0.8589, 0.6172], ["O", 0.0679, 0.0097, 0.7889], ["O", 0.3252, 0.8186, 0.6603], ["O", 0.4577, 0.9597, 0.6177], ["O", 0.3976, 0.6823, 0.8656], ["O", 0.6495, 0.7477, 0.8238], ["O", 0.1306, 0.6054, 0.8619], ["O", 0.8166, 0.0428, 0.8716], ["O", 0.5238, 0.0082, 0.9606], ["Ta", 0.8267, 0.0069, 0.908], ["O", 0.9756, 0.169, 0.6628], ["O", 0.218, 0.0685, 0.7317], ["O", 0.8597, 0.1751, 0.616], ["O", 0.7835, 0.3991, 0.8692], ["O", 0.6922, 0.2877, 0.7041], ["O", 0.3326, 0.1816, 0.963], ["Ta", 0.0293, 0.3507, 0.9402], ["Ta", 0.1227, 0.7138, 0.7756], ["O", 0.804, 0.1154, 0.7102], ["O", 0.4358, 0.6659, 0.7792], ["O", 0.2896, 0.3396, 0.8582], ["Sn", 0.4554, 0.506, 0.7602], ["O", 0.0167, 0.502, 0.6169], ["O", 0.9966, 0.0008, 0.9625], ["O", 0.472, 0.4685, 0.6175], ["O", 0.4611, 0.2266, 0.8667], ["O", 0.5033, 0.416, 0.7282], ["O", 0.8382, 0.0303, 0.8169], ["O", 0.6795, 0.6492, 0.7679], ["O", 0.284, 0.7608, 0.7528], ["O", 0.0161, 0.3303, 0.8619], ["O", 0.6587, 0.4842, 0.6713], ["O", 0.3206, 0.8365, 0.9051], ["O", 0.9879, 0.637, 0.908], ["Sn", 0.155, 0.1249, 0.9401], ["O", 0.8123, 0.8375, 0.9121], ["O", 0.1364, 0.4597, 0.9079], ["Sn", 0.1414, 0.8064, 0.9235], ["O", 0.1239, 0.7739, 0.8117], ["O", 0.3924, 0.3877, 0.6687], ["Sn", 0.165, 0.6663, 0.6843], ["Sn", 0.4811, 0.7952, 0.7462], ["O", 0.0007, 0.7473, 0.7559], ["Sn", 0.8368, 0.01, 0.638], ["O", 0.8644, 0.3129, 0.9161], ["Sn", 0.9911, 0.8222, 0.642], ["Sn", 0.6187, 0.088, 0.6929], ["Sn", 0.63, 0.3348, 0.7391], ["Sn", 0.4909, 0.3285, 0.9389], ["O", 0.093, 0.2548, 0.8143], ["O", 0.9333, 0.9436, 0.7323], ["O", 0.4057, 0.8552, 0.8271], ["O", 0.8804, 0.8972, 0.6676], ["Sn", 0.9404, 0.0477, 0.6973], ["O", 0.3626, 0.1611, 0.6213], ["O", 0.3248, 0.7018, 0.9617], ["O", 0.8102, 0.665, 0.9595], ["O", 0.3142, 0.1817, 0.8201], ["O", 0.7967, 0.2474, 0.8122], ["O", 0.5647, 0.2315, 0.9138], ["Ta", 0.2865, 0.3349, 0.8149], ["Sn", 0.9476, 0.2999, 0.7291], ["Sn", 0.1052, 0.1271, 0.7555], ["O", 0.4766, 0.1129, 0.6683], ["O", 0.6136, 0.4915, 0.9106], ["Sn", 0.6795, 0.5962, 0.8111], ["O", 0.6672, 0.8597, 0.6174], ["O", 0.1663, 0.9617, 0.663], ["Sn", 0.5392, 0.5554, 0.6942], ["O", 0.0711, 0.0746, 0.8574], ["O", 0.8414, 0.6785, 0.6198], ["O", 0.1661, 0.3488, 0.6198], ["O", 0.1496, 0.3047, 0.9614], ["O", 0.9893, 0.662, 0.6698], ["Sn", 0.1999, 0.9802, 0.8121], ["O", 0.2874, 0.5139, 0.8243], ["Sn", 0.8264, 0.7265, 0.738], ["O", 0.8435, 0.3331, 0.6637], ["O", 0.0124, 0.4866, 0.7099], ["Sn", 0.331, 0.495, 0.6419]]}, "definitions": "The barrier for holes is the channel's valence edge less the insulator's, and that for electrons is the insulator's conduction edge less the channel's. By our own rule, the glass's valence edge passes over one filled level for every 20 anions, which in oxides usually puts it 0.2 to 0.7 eV under the highest, and with nitrogen can put it further. Its conduction edge passes over up to as many empty levels that are spread over fewer than ten atoms.", "run_times": ["r²SCAN and HSE06 on the channel's crystal (4 atoms): 11 s on 16 vCPUs (Intel Xeon).", "melt, quench and vibrations of the glass with PET-MAD, 6 runs (93 atoms): 1,549 to 2,548 s each on 4 vCPUs (AMD EPYC).", "r²SCAN relaxation of the glass in the DFT code, 6 runs (93 atoms): 180 to 453 s each on 16 vCPUs (AMD EPYC, Intel Xeon).", "levels of the glass in the DFT code, once with HSE06 and twice with dielectric-dependent PBE0, 6 runs (93 atoms): 226 to 415 s each on 16 vCPUs (AMD EPYC, Intel Xeon).", "melt and quench of the insulator on the channel with PET-MAD, 10 runs (301 atoms): 1,029 to 1,994 s each on 16 vCPUs (AMD EPYC, Intel Xeon).", "r²SCAN relaxation of the stack in the DFT code, 10 runs (391 atoms): 469 to 1,526 s each on 16 vCPUs (AMD EPYC, Intel Xeon)."]}